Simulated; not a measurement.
{"property": "capture of carriers at a defect's level", "host": "4H-SiC", "formula": "SiC", "space_group": "P6_3mc", "defect": "B on a site of C next to an interstitial O", "symbol": "B_C–O_i", "level": "(0/-1)", "lies_on": "the quasi-cubic site of C", "method": "Every value is calculated by DFT, and not measured, in our plane-wave PAW DFT code. Each is under its method's name: the screened hybrid HSE06; DD-r²SCAN, which is r²SCAN with a share of 1/ε∞ = 0.151 of unscreened exact exchange; the middle-range hybrid HISS; or plain r²SCAN, whose gap is too narrow. The cell has 160 sites, on r²SCAN's lattice, with a shifted 2×2×2 k-mesh and smooth cutoffs centred on 510 eV (HSE06 and HISS) and 540 eV (DD-r²SCAN and r²SCAN). Each charge's start came from a search of many sites, shapes and spins in r²SCAN and HSE06, on an earlier build. HSE06 relaxed those starts. To find two states that a downhill path joins, one charge's structure is then given the other charge and relaxed. Each method relaxed both states at those spins, and followed each along the line through the minima, with closed shells kept unpolarised. Lower electronic states were searched for at both minima's structures, and not at the other points. The points take a looser SCF tolerance than the default, which moved a test's energy by under 0.2 meV. Where the carrier leaves its orbital on the defect, the difference of the two curves is extended as a straight line. Levels have Kumagai and Oba's correction (Phys. Rev. B 89, 195205), and count from that method's own band edges. The ions beyond the cell are added, as a second vibration that a point charge displaces, to the relaxation energies, Huang–Rhys factors, light, barriers and cross-sections. Cross-sections follow Alkauskas, Yan and Van de Walle (Phys. Rev. B 90, 075202), on each method's anharmonic curves. All take HSE06's electron–phonon coupling with the bands within 26 meV of the edge, uncorrected for the cell's charge, and a point charge's Sommerfeld factor at HSE06's harmonic mean mass. That analysis is by our own code. There is no spin–orbit coupling, dispersion term, vibrational entropy or narrowing of the gap by vibrations.", "lab_check": {"result": "This kind missed most of the marks that were set before it was compared with measurements. Only its levels passed. The figures are HSE06's, mostly for Si, Ge and GaN, and no gate oxide or silicon nitride was checked.", "levels": "Passed in HSE06 and DD-r²SCAN, and missed in the other two. 55 of 57 were found, and missed by 0.13 eV on average (10% of the gap), and by up to 0.67. DD-r²SCAN's missed by 0.13, HISS's by 0.18 and r²SCAN's by 0.28. Differences within a host missed by 0.14 eV, which is 90% of their mean size, though those over 0.2 eV had the right sign in 93% of pairs. The only three in oxides (Ga₂O₃ and ZnO) were all about 0.4 eV too shallow (34 to 71% of their depth). HSE06's gaps of GaN and AlN are 8% too narrow, and the other hybrids' 5 to 16% too wide. Oxides' gaps may be further off.", "relaxation_energies": "Missed. 20 were too large by 0.17 eV on average (53% of the measured mean), as an offset and not a factor, and the other hybrids' were larger still. In GaN about 0.07 eV of that comes from how the measured ones are defined. Changes within a host were good to 28%, and those over 0.1 eV had the right sign in 96% of pairs. Ten phonon energies were 37% too low, largely as they leave out the ions beyond the cell.", "light": "Missed. All 16 energies were too low, by 0.45 eV on average (17%; DD-r²SCAN's missed by 12% and HISS's by 11%) and by up to 1.3 in ZnO, though changes over 0.2 eV within a host all had the right sign. Ten widths in GaN were within 11% on average, but their order was unreliable.", "cross_sections": "Missed badly. 30 of 44 got a value. The 16 that release under three times their relaxation energy were off by a median factor of 10, and by up to 10⁵. The other 14 were off by a median factor of about 6,000, and by up to 10¹⁰ or more, nearly all too low, as were all 7 at attractive centres.", "barriers": "Missed. The cross-sections' own had a value for only 11, which missed by 0.02 eV on average, or as much as their size. Of the 16 classical barriers on the curves, 8 were under 0.1 eV, and the rest were 0.12 to 2.3 eV. So a high barrier or a small cross-section here doesn't show that the real capture is slow."}, "known_error": "A random sample, of 69 levels of 25 defects, was repeated in HSE06 in a cell about twice as large, at one k-point. In gaps over 2 eV the levels moved by 0.3% of the gap on average, the relaxation energies by 1.5% of their mean and the barriers by 5% of theirs. In narrower gaps those were 1.3%, 7% and 27%, the last mostly in a few cases. Cross-sections typically moved under twofold, but at worst by over 10⁵ (in Ge). By the later, fuller set of those repeats, about one in nine distances between the minima, and one in seven Huang–Rhys factors, moved by 10% or more. Searching 26 crossings in all coordinates changed their barriers by about 20% of their mean, and lowered 5 by over 0.1 eV. In a small cell, VASP's HSE06 repeated 172 sums of the two relaxation energies to 0.3% of their mean in the wider gaps, and to 0.5% in the narrower. In one more it ended in another electronic state, and was 55% higher. A barrier that rests on an extended curve is rough. Searching 61 defects again, with three times the random moves, found a lower state at 7 of their 183 stable charges (4%).", "definitions": "Q is the mass-weighted distance along the straight line from the higher charge's minimum (x = 0) to the lower's (x = 1). A charge's relaxation energy is its energy at the other's structure above its own minimum. Its phonon energy is from the cell's curvature along Q about that minimum, and its Huang–Rhys factor counts the phonons in its relaxation. A barrier on the curves is the least classical energy at which the two states meet, with the carrier at its band's edge. Tunnelling or a crossing off the line can make a real activation energy far lower, and a repulsive centre's field adds to it. Marcus's is (released − λ)²/4λ, for the mean relaxation energy λ, where the two are within twofold. A capture is inverted if it releases more than the final charge's relaxation energy. Light's energies are vertical ones, between the level and that band's edge. They're given where they lie in the gap and both charges keep the carrier on the defect, and don't show that it glows. A width is at half height, for a Gaussian. It takes one vibration along the line for all those in the cell, and so is narrower than they would give wherever soft and stiff ones both take part. A cross-section is for direct capture by many phonons alone, into one final structure, and is the coefficient over √(3kT/m), with the density-of-states mass. It leaves out capture through excited or hydrogen-like states, other vibrations, Auger capture and light, so a real one can be far larger. The carrier is taken to be in its band, though many oxides trap holes by themselves. A host's atom between the sites, with an empty site beside it, has sometimes just swung aside by about 1 Å, with its bonds whole. A small v is a vacancy.", "notes_with_values_in_HSE06_unless_they_name_another_method": ["Some of these results are doubtful; see the notes after them."], "band_gap_eV": {"HSE06": 3.14, "DD-r²SCAN": 3.5, "HISS": 3.68, "r²SCAN": 2.61}, "level_above_valence_band_eV": {"HSE06": 1.71, "DD-r²SCAN": 1.94, "HISS": 2.09, "r²SCAN": 1.39}, "distance_between_the_minima_u½Å": {"HSE06": 3.54, "DD-r²SCAN": 3.64, "HISS": 3.58, "r²SCAN": 3.6}, "longest_move_of_an_atom_Å": {"HSE06": 0.67, "DD-r²SCAN": 0.69, "HISS": 0.68, "r²SCAN": 0.69}, "part_of_each_relaxation_energy_from_ions_beyond_the_cell_eV": 0.09, "states": [{"charge": 0, "net_spin_μB": 1, "structure_in_HSE06": "One O lies between the sites, with 1 B at 1.42 Å and 2 Si at 1.64 to 1.82 Å. One B lies 0.40 Å from a 4-fold site of C, with 1 O at 1.42 Å and 3 Si at 1.89 to 2.09 Å. Those two atoms are 1.42 Å apart.", "relaxation_energy_eV": {"HSE06": 0.89, "DD-r²SCAN": 0.97, "HISS": 1.06, "r²SCAN": 0.84}, "phonon_energy_meV": {"HSE06": 37, "DD-r²SCAN": 38, "HISS": 39, "r²SCAN": 37}, "Huang_Rhys_factor": {"HSE06": 23.0, "DD-r²SCAN": 24.0, "HISS": 26.0, "r²SCAN": 21.0}}, {"charge": -1, "net_spin_μB": 0, "structure_in_HSE06": "One O lies between the sites, with 1 B at 1.43 Å and 2 Si at 1.58 to 2.09 Å. One B lies 0.39 Å from a 4-fold site of C, with 1 O at 1.43 Å and 3 Si at 1.90 Å. Those two atoms are 1.43 Å apart.", "relaxation_energy_eV": {"HSE06": 1.04, "DD-r²SCAN": 1.06, "HISS": 1.14, "r²SCAN": 0.99}, "phonon_energy_meV": {"HSE06": 39, "DD-r²SCAN": 40, "HISS": 41, "r²SCAN": 39}, "Huang_Rhys_factor": {"HSE06": 25.0, "DD-r²SCAN": 25.0, "HISS": 26.0, "r²SCAN": 24.0}}], "electron_capture": {"reaction": "B_C–O_i(0) + e⁻ → B_C–O_i(-1)", "centre": "neutral", "energy_released_eV": {"HSE06": 1.43, "DD-r²SCAN": 1.56, "HISS": 1.59, "r²SCAN": 1.22}, "barrier_on_the_curves_eV": {"r²SCAN": 0.05}, "Marcus's_barrier_eV": {"HSE06": 0.06, "DD-r²SCAN": 0.07, "HISS": 0.06, "r²SCAN": 0.02}, "emitted_light_eV": {"HSE06": 0.39, "DD-r²SCAN": 0.49, "HISS": 0.45, "r²SCAN": 0.23}, "its_width_at_0_K_eV": {"DD-r²SCAN": 0.33, "HISS": 0.34}, "absorbed_light_that_frees_the_carrier_eV": {"HSE06": 2.32, "DD-r²SCAN": 2.53, "HISS": 2.65, "r²SCAN": 2.06}, "doubts_on_the_cross_section": "In HSE06 and r²SCAN the curves cross close to the minimum at which the coupling was taken, where a coupling that is linear in the move vanishes, so the cross-section may be off tenfold or more, mostly by being too small. With the coupling at B_C–O_i(-1) instead, HSE06 gives 1.6e-15 cm², though that coupling may be another orbital's.", "direct_multiphonon_cross_section_at_300_K_cm²": {"HSE06": 4.6e-17, "DD-r²SCAN": 1.3e-17, "HISS": 2.6e-17, "r²SCAN": 1.5e-16}, "its_range_among_the_hybrids_in_decades": 0.5, "in_HSE06": {"coupling_eV_per_u½Å": 0.045, "coupling_taken_at": "B_C–O_i(0)", "Sommerfeld_factor_at_300_K": 1.0, "coefficient_at_300_K_cm³_per_s": 9.1e-10, "cross_section_cm²": {"150 K": 4e-17, "450 K": 6e-17}, "its_activation_energy_near_300_K_eV": 0.01}}, "hole_capture": {"reaction": "B_C–O_i(-1) + h⁺ → B_C–O_i(0)", "centre": "attractive", "energy_released_eV": {"HSE06": 1.71, "DD-r²SCAN": 1.94, "HISS": 2.09, "r²SCAN": 1.39}, "barrier_rests_on_an_extended_curve_in": "r²SCAN", "barrier_on_the_curves_eV": {"HSE06": "not found, as the level stops moving", "DD-r²SCAN": "not found, as the level stops moving", "HISS": "not found, as the level stops moving", "r²SCAN": "0.2 to 0.4, by where the extension begins"}, "Marcus's_barrier_eV": {"HSE06": 0.15, "DD-r²SCAN": 0.21, "HISS": 0.22, "r²SCAN": 0.06}, "emitted_light_eV": {"HSE06": 0.82, "DD-r²SCAN": 0.97, "HISS": 1.03, "r²SCAN": 0.55}, "its_width_at_0_K_eV": {"r²SCAN": 0.3}, "absorbed_light_that_frees_the_carrier_eV": {"HSE06": 2.75, "DD-r²SCAN": 3.01, "HISS": 3.23, "r²SCAN": 2.38}, "no_cross_section": "The curves give none."}, "agreement_between_methods": {"the_level_lies": {"in the gap's upper half": "HSE06, DD-r²SCAN, HISS and r²SCAN"}, "the_electron's_capture_is": {"inverted": "HSE06, DD-r²SCAN, HISS and r²SCAN"}, "the_hole's_capture_is": {"inverted": "HSE06, DD-r²SCAN, HISS and r²SCAN"}, "range_of_λ_among_the_hybrids_as_percent_of_its_mean": 13}, "atoms_in_HSE06": {"orbital_that_takes_the_carrier": "By Löwdin's projections at x = 0.5 and one k-point, which can make like atoms differ, it has 35% on B1 (mostly p), 17% on Si2 (mostly p), 10% on O1 (mostly p) and 10% on C1 (mostly p), and 5% on the half of the atoms that is furthest from the defect.", "bonds_and_near_distances_that_change_most_Å_from_0_to_-1": ["Si2–O1 1.824 → 2.374", "Si5–O1 2.619 → 2.095", "Si2–B1 2.088 → 1.904", "C2–Si5 1.901 → 2.005", "Si1–O1 1.638 → 1.579", "C1–Si6 1.880 → 1.829"], "columns": "atom | place at x = 0, in Å from the defect's middle | move to x = 1, in Å | moments at x = 0 and 1, in μB | Bader charges likewise", "nearest_atoms": ["O1 | 0.19 0.54 0.42 | 0.35 -0.49 0.30 | 0.11 0.00 | -1.87 -1.70", "B1 | -0.19 -0.54 -0.42 | -0.12 0.09 0.11 | 0.30 0.00 | -0.92 -1.49", "Si1 | 1.79 0.86 0.58 | 0.12 -0.03 0.04 | 0.02 0.00 | 2.96 2.96", "Si2 | -1.62 0.70 0.47 | -0.12 -0.08 -0.09 | 0.16 0.00 | 2.78 2.70", "Si3 | -0.03 -0.29 -2.29 | 0.02 0.02 0.12 | 0.04 0.00 | 2.76 2.71", "Si4 | -0.03 -2.23 0.44 | -0.07 0.02 -0.06 | 0.04 0.00 | 2.74 2.71", "Si5 | 0.04 -0.25 2.91 | 0.06 0.03 -0.16 | 0.00 0.00 | 2.84 2.83", "C1 | -3.10 -0.27 -0.22 | -0.14 -0.01 -0.02 | 0.10 0.00 | -2.80 -2.90", "C2 | 0.02 -0.26 4.81 | 0.01 0.01 -0.06 | 0.00 0.00 | -2.85 -2.81", "Si6 | -4.62 0.62 0.42 | -0.06 0.00 0.00 | 0.03 0.00 | 2.85 2.88"]}, "curves_in_HSE06": {"columns": "x | Q in u½Å | the cell's energy in eV above its own minimum, of B_C–O_i(0) | of B_C–O_i(-1). Brackets mark a point that the curve leaves out, as one charge's electrons are changing their state there or before it, and a dash one that wasn't obtained.", "points": ["-0.84 | -2.96 | 2.612 | (4.150)", "-0.65 | -2.29 | 1.423 | 2.934", "-0.46 | -1.62 | 0.628 | 2.051", "-0.31 | -1.10 | 0.257 | 1.566", "0.00 | 0.00 | 0.000 | 0.950", "0.17 | 0.59 | 0.045 | 0.745", "0.33 | 1.18 | 0.147 | 0.563", "0.50 | 1.77 | 0.272 | 0.380", "0.67 | 2.36 | 0.415 | 0.200", "0.83 | 2.95 | 0.588 | 0.058", "1.00 | 3.54 | (0.797) | 0.000", "1.27 | 4.48 | (1.190) | 0.196", "1.46 | 5.16 | – | 0.619", "1.68 | 5.93 | – | 1.404", "1.91 | 6.75 | – | 2.591"]}, "host_crystal": {"primitive_cell_Å": ["3.0779 0.0000 0.0000", "-1.5390 2.6655 0.0000", "0.0000 0.0000 10.0772"], "supercell_matrix": [[0, 4, 0], [2, -1, -1], [-5, -2, 0]], "nearest_image_Å": 12.3, "means_over_directions_in_r²SCAN": {"optical_permittivity": 6.64, "static_permittivity": 10.0, "mean_longitudinal_optical_phonon_meV": 121}, "masses_of_one_band_and_valley_in_HSE06": {"electron": {"density_of_states": 0.35, "harmonic_mean": 0.34}, "hole": {"density_of_states": 1.6, "harmonic_mean": 0.68}}}, "notes_on_the_results": {"notes_with_values_in_HSE06_unless_they_name_another_method": ["This B_C–O_i(0) lies 0.07 eV above the lowest that was found at that charge, which lies on the hexagonal site of C. The level between the two charges' lowest states, which needs a change of site, is at 1.78 eV from the valence band's edge.", "B_C–O_i(0) is never the lowest charge (a negative U), by at least 0.05 eV: +1 and -1 are equal at 1.82 eV from the valence band's edge, though their lowest states and its own aren't all on one kind of site.", "In HSE06, DD-r²SCAN and HISS the level stops moving along the line before it reaches the valence band. An excited state, which an extended curve may follow, or other motions could still take it there, so this doesn't show that holes are captured slowly.", "In HSE06, DD-r²SCAN and HISS the carrier changes its orbital on the defect between the minima. The curves keep to one orbital, so barriers beyond that change are less sure.", "In HSE06, DD-r²SCAN, HISS and r²SCAN an atom moves by over 0.6 Å, so one straight vibration describes the change only roughly."]}, "run_times": ["HSE06 relaxation and search for lower electronic states in our DFT code, 4 runs (161 atoms): 27 to 40 s each on one H100.", "HSE06 in our DFT code: both charges' relaxations, the points of both curves, and the searches for lower electronic states (161 atoms): 249 s on one H100.", "HSE06 relaxation of the perfect supercell, and band edges in the primitive cell, in our DFT code (160 atoms): 17 s on one H200.", "HSE06 electron–phonon couplings with the band edges in our DFT code (161 atoms): 166 s on one H100.", "DD-r²SCAN in our DFT code: both charges' relaxations, the points of both curves, and the searches for lower electronic states (161 atoms): 352 s on one H100.", "DD-r²SCAN relaxation of the perfect supercell, and band edges in the primitive cell, in our DFT code (160 atoms): 22 s on one H200.", "HISS in our DFT code: both charges' relaxations, the points of both curves, and the searches for lower electronic states (161 atoms): 311 s on one H100.", "HISS relaxation of the perfect supercell, and band edges in the primitive cell, in our DFT code (160 atoms): 24 s on one H200.", "r²SCAN in our DFT code: both charges' relaxations, the points of both curves, and the searches for lower electronic states (161 atoms): 1,372 s on 32 vCPUs (Intel Xeon 6975P-C).", "r²SCAN relaxation of the perfect supercell, and band edges in the primitive cell, in our DFT code (160 atoms): 27 s on 32 vCPUs (AMD EPYC)."]}